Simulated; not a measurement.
{"formula": "ScTiNb", "space_group": "P4/nmm", "property": "magnetic ground state among collinear orders", "method": {"name": "r²SCAN", "program": "dft", "known_error": "On metals with no moment on V to Ni or in an f shell in our tests, it told rightly whether a magnet has a net moment or is an antiferromagnet in 4 of 7, gave moments to 7 of 18 that have no magnetic order, and made weak magnets' moments several times too large. Its competing phases and elements may have used any of our builds. Put on one zero, their energies agreed within 0.13 meV per atom in nine of ten, but about one magnetic run in fifty ended in another state."}, "notes": ["The moments are spins alone, and a site's is that within a sphere whose radius is about 0.4 of its atom's shortest bond.", "r²SCAN can give a metal moments that are too large, or that the real one lacks, and can choose the wrong order."], "caution": "Some of these results are doubtful; see the notes after them.", "structure": {"origin_choice": 2, "cell": {"a": 3.35, "c": 10.865}, "sites": [["Sc", "2c", 0.25, 0.25, 0.1123], ["Ti", "2c", 0.25, 0.25, 0.713], ["Nb", "2c", 0.25, 0.25, 0.4274]], "relaxed_in": "r²SCAN", "starting_structure": "a calculated one from the Alexandria database"}, "values": {"magnetic_order": "antiferromagnetic", "kind_of_order_is_decided_in_this_method": true, "net_moment_μB_per_formula_unit": 0.0, "site_moments_μB": {"Ti": [0.96, -0.96], "Nb": [0.14, -0.14]}, "list_of_orders": [{"order": "the ground state's order (spins opposed in all of the Ti–Ti pairs at 3.35 Å and half at 5.16 Å)", "energy_meV_per_magnetic_atom": -27}, {"order": "spins opposed in none of the Sc–Ti pairs at 3.04 Å, none of the Ti–Ti pairs at 3.35 Å, all of the Sc–Sc pairs at 3.37 Å and all of the Ti–Ti pairs at 5.16 Å (0.3 μB on Sc and 0.5 μB on Ti)", "energy_meV_per_magnetic_atom": -4.9}, {"order": "spins opposed in none of the Sc–Ti pairs at 3.04 Å, none of the Ti–Ti pairs at 3.35 Å, all of the Sc–Sc pairs at 3.37 Å and none of the Ti–Ti pairs at 5.16 Å (0.3 μB on Sc and 0.6 μB on Ti)", "energy_meV_per_magnetic_atom": -4.3}, {"order": "parallel spins (0.2 μB on Sc and 0.6 μB on Ti)", "energy_meV_per_magnetic_atom": 0}]}, "ground_state": {"method": "r²SCAN", "program": "dft", "energy_above_hull_meV_per_atom": 62}, "notes_on_the_results": {"notes": ["By their coarse meshes of k-points, the list's energies can be several meV off.", "Spins are opposed in all of the Ti–Ti pairs at 3.35 Å and in none at 4.74 Å. The spins form alternating (110) layers, 2.4 Å apart.", "This is the lowest state found from eight collinear starts. The list's distances and energies, per Ti, are from rougher runs with fewer k-points, on the structure relaxed from parallel spins. With the two compared states relaxed and with the full k-points, this state lies 28 meV per Ti below parallel spins. The list leaves out further states, from +1.3 up.", "In its magnetic order, a distortion strains the crystal by up to 0.4%, which is averaged out in the structure that is given."]}}